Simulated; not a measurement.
{"material": "ZrAl₃ on 3C-SiC(001)", "family": "contacts to silicon carbide", "design": {"semiconductor": "3C-SiC", "face": "(001)", "contact": "ZrAl3"}, "name": "ZrAl₃ on 3C-SiC(001)", "semiconductor": "3C-SiC", "semiconductor_face": "(001)", "contact": "ZrAl3", "contact_structure": "relaxed from COD 2100751", "contact_space_group": "I4/mmm", "spin": "none, so any magnetic order is left out", "terminating_element": null, "segregated_element": null, "method": "Periodic cells of alternating semiconductor and contact, each with two interfaces and its own orientation of the contact, which takes the strain. The learned potential PET-MAD chose each cell's endings and arrangement. Our DFT code then relaxed all but the semiconductor's middle in r²SCAN (PAW, 480 eV). A barrier joins r²SCAN's Fermi level to the bulk's HSE06 band edges through the electrostatic potential in that middle, with spin–orbit coupling in the valence edge. It and the interface energy are means of the cell's two interfaces. The interface energy is against the bulk semiconductor and the strained contact, whose strain energy is the learned potential's, at the chemical potentials given, which are in the middle of any range that is left free, and against the pure element for any added atoms. That with no reservoir has each cell at the potentials that favour it least, of those that the two crystals allow. A relaxation has settled once its forces are under 0.12 eV/Å and the next step promises under 0.03 eV, or once they are under 0.35 eV/Å and two steps have gained under 0.03 eV.", "check_against_measurements": {"summary": "This method failed its comparison with measurements on such contacts. Against 8 published barriers of cleanly laid or reacted contacts on bare 6H-SiC, it was 0.39 eV off (root mean square), and 0.18 eV too high on average. Seven more, on oxygen-covered 3C-SiC, were 0.71 eV too low. Over all 15, the difference between two contacts was 0.51 eV off, which is worse than the 0.41 eV of predicting none, and had the right sign in only 12 of 23 pairs that differ by 0.2 eV or more. Most compounds, and interface energies, are unchecked. The calculated gaps are 0.11 to 0.14 eV under the measured ones in Hara's thesis (Kyoto University). So these values are this method's, and aren't known to be a real contact's.", "properties": {}}, "notes": ["with one cell, the barrier is that of the arrangement found, and another search could give a different one", "every interface is clean and at 0 K; the search lets the outer 3 to 4 Å of each crystal mix, which for a reactive metal can take up most or all of the contact, as that may be only 11 Å thick", "the search is short and can miss the lowest arrangement, and the barriers have no image lowering or band bending", "the k-mesh is shifted to leave out the zone's centre, so states at a band's very edge aren't sampled; a negative barrier means that the Fermi level lies in the band, and its size is rough", "VASP supplied the band edges' small steps from the k-mesh to the true extrema, and the spin–orbit shift"], "electron_barrier_eV": 0.47, "hole_barrier_eV": 1.75, "hse06_band_gap_eV": 2.22, "interface_energy_J_per_m2": 2.29, "interface_energy_with_no_reservoir_J_per_m2": 2.93, "values_are": "means over the cells", "cells_without_a_result": 0, "barrier_standard_error_eV": 0.27, "barrier_standard_error_is": "from the 0.27 eV by which such a contact's cells usually scatter", "chemical_potentials_against_the_elements_eV": {"Si": -0.36, "C": -0.36, "Zr": -1.06, "Al": -0.35}, "cells": [{"contact_face": "(001)", "contact_strains_percent": [-2.6, -2.7], "area_angstrom2": 75.8, "formula": "C73Al50Si80Zr20", "electron_barrier_eV": 0.47, "hole_barrier_eV": 1.75, "interface_energy_J_per_m2": 2.29, "k_mesh": [4, 4, 1], "largest_force_eV_per_angstrom": 0.059, "relaxation_settled": true, "thickest_mixed_layer_angstrom": 0.0, "contact_atoms": 70, "contact_atoms_over_3.6_angstrom_from_the_semiconductors": 49, "structure_from_the_learned_potential": {"lattice_angstrom": [[6.157, 6.157, 0.0], [-6.157, 6.157, 0.0], [0.649, -4.333, 37.519]], "species": ["Al", "Al", "Al", "Al", "Al", "Al", "Al", "Al", "Al", "Al", "Al", "Al", "Al", "Al", "Al", "Zr", "Zr", "Zr", "Zr", "Zr", "Si", "Si", "Si", "Si", "Si", "Si", "Si", "Si", "C", "C", "C", "C", "C", "C", "C", "C", "Si", "Si", "Si", "Si", "Si", "Si", "Si", "Si", "C", "C", "C", "C", "C", "C", "C", "C", "Si", "Si", "Si", "Si", "Si", "Si", "Si", "Si", "C", "C", "C", "C", "C", "C", "C", "C", "Si", "Si", "Si", "Si", "Si", "Si", "Si", "Si", "C", "C", "C", "C", "C", "C", "C", "C", "Si", "Si", "Si", "Si", "Si", "Si", "Si", "Si", "C", "C", "C", "C", "C", "C", "C", "C", "Si", "Si", "Si", "Si", "Si", "Si", "Si", "Si", "C", "C", "C", "C", "C", "C", "C", "C", "Si", "Si", "Si", "Si", "Si", "Si", "Si", "Si", "C", "C", "C", "C", "C", "C", "C", "C", "Si", "Si", "Si", "Si", "Si", "Si", "Si", "Si", "C", "C", "C", "C", "C", "C", "C", "C", "Si", "Si", "Si", "Si", "Si", "Si", "Si", "Si", "C", "C", "C", "C", "C", "C", "C", "C", "Si", "Si", "Si", "Si", "Si", "Si", "Si", "Si", "C", "Zr", "Zr", "Al", "Zr", "Zr", "Al", "Zr", "Al", "Al", "Al", "Al", "Al", "Al", "Al", "Al", "Al", "Al", "Al", "Al", "Al", "Al", "Al", "Al", "Al", "Al", "Zr", "Zr", "Zr", "Zr", "Zr", "Al", "Al", "Al", "Al", "Al", "Al", "Al", "Al", "Al", "Al", "Zr", "Zr", "Zr", "Zr", "Zr", "Al", "Al", "Al", "Al", "Al"], "cartesian_positions_angstrom": [[-2.464, 6.484, -14.951], [-0.016, 1.556, -14.932], [2.434, 8.944, -14.951], [-1.226, 4.052, -14.935], [-4.962, 5.218, -14.933], [3.697, 6.436, -14.918], [2.427, 2.835, -14.915], [-0.015, 7.716, -14.919], [1.208, 5.256, -14.884], [-1.238, 10.174, -14.883], [-4.354, 7.106, -13.031], [-1.833, 2.168, -13.035], [-0.642, 5.925, -12.721], [0.619, 9.507, -12.709], [3.064, 4.636, -12.67], [-3.091, 4.637, -12.737], [1.915, 7.099, -12.697], [-1.941, 8.332, -12.694], [5.557, 5.858, -12.519], [0.572, 3.417, -12.517], [-4.271, 7.727, -10.432], [4.263, 7.677, -10.432], [-1.706, 4.612, -10.397], [-4.44, 4.63, -10.39], [4.305, 4.553, -10.34], [1.834, 4.689, -10.336], [1.702, 7.739, -10.207], [-1.708, 7.665, -10.213], [4.602, 6.155, -9.316], [1.553, 3.088, -9.31], [-4.592, 6.183, -9.317], [-1.567, 3.062, -9.317], [-1.528, 6.104, -9.226], [1.528, 9.3, -9.221], [1.537, 6.172, -9.19], [-1.539, 9.23, -9.193], [-0.003, 3.064, -8.241], [0.001, 0.022, -8.243], [3.089, 6.164, -8.146], [-3.082, 6.149, -8.154], [3.068, 3.08, -8.144], [-3.075, 3.096, -8.152], [0.002, 6.141, -8.15], [-0.005, 9.262, -8.15], [-0.001, 1.543, -7.122], [-0.003, 4.589, -7.098], [0.001, 10.812, -7.098], [-0.001, 7.701, -7.078], [3.088, 7.709, -7.074], [-3.088, 7.692, -7.074], [3.078, 4.622, -7.066], [-3.079, 4.623, -7.064], [-1.529, 1.545, -5.997], [1.528, 1.537, -5.997], [4.624, 4.629, -5.99], [1.532, 4.611, -5.99], [-4.624, 4.627, -5.989], [1.539, 7.698, -5.987], [-1.54, 7.699, -5.986], [-1.533, 4.613, -5.988], [-1.536, 3.078, -4.9], [-1.537, 6.157, -4.902], [-4.622, 6.161, -4.9], [1.536, 3.074, -4.902], [1.536, 6.155, -4.903], [1.536, 9.24, -4.902], [-1.537, 9.242, -4.903], [4.62, 6.165, -4.901], [0.0, 0.0, -3.81], [0.0, 3.079, -3.81], [-3.079, 3.079, -3.81], [-3.079, 6.157, -3.81], [3.079, 3.079, -3.81], [3.079, 6.157, -3.81], [0.0, 6.157, -3.81], [0.0, 9.236, -3.81], [0.0, 1.539, -2.721], [0.0, 4.618, -2.721], [-3.079, 4.618, -2.721], [-3.079, 7.696, -2.721], [3.079, 4.618, -2.721], [3.079, 7.696, -2.721], [0.0, 7.696, -2.721], [0.0, 10.775, -2.721], [1.539, 10.775, -1.633], [1.539, 1.539, -1.633], [4.618, 7.696, -1.633], [-1.539, 4.618, -1.633], [-1.539, 7.696, -1.633], [4.618, 4.618, -1.633], [1.539, 4.618, -1.633], [1.539, 7.696, -1.633], [-4.618, 6.157, -0.544], [1.539, 3.079, -0.544], [-1.539, 3.079, -0.544], [-1.539, 6.157, -0.544], [-1.539, 9.236, -0.544], [4.618, 6.157, -0.544], [1.539, 6.157, -0.544], [1.539, 9.236, -0.544], [-3.079, 3.079, 0.544], [-3.079, 6.157, 0.544], [0.0, 0.0, 0.544], [0.0, 3.079, 0.544], [0.0, 6.157, 0.544], [0.0, 9.236, 0.544], [3.079, 3.079, 0.544], [3.079, 6.157, 0.544], [-3.079, 4.618, 1.633], [-3.079, 7.696, 1.633], [0.0, 1.539, 1.633], [0.0, 4.618, 1.633], [0.0, 7.696, 1.633], [0.0, 10.775, 1.633], [3.079, 4.618, 1.633], [3.079, 7.696, 1.633], [4.618, 7.696, 2.721], [-1.539, 4.618, 2.721], [-4.618, 4.618, 2.721], [1.539, 1.539, 2.721], [1.539, 4.618, 2.721], [1.539, 7.696, 2.721], [-1.539, 7.696, 2.721], [4.618, 4.618, 2.721], [-1.539, 3.079, 3.81], [-1.539, 6.157, 3.81], [-4.618, 6.157, 3.81], [1.539, 3.079, 3.81], [1.539, 6.157, 3.81], [1.539, 9.236, 3.81], [-1.539, 9.236, 3.81], [4.618, 6.157, 3.81], [0.008, -0.006, 4.896], [-0.008, 3.081, 4.896], [-3.08, 3.085, 4.904], [-3.076, 6.145, 4.904], [3.08, 3.076, 4.894], [3.078, 6.157, 4.894], [-0.007, 6.153, 4.896], [0.008, 9.236, 4.897], [0.0, 7.694, 5.984], [3.08, 4.616, 5.985], [3.07, 7.701, 5.984], [-3.07, 7.687, 5.982], [0.0, 1.536, 5.977], [-0.046, 4.62, 5.998], [0.047, 10.769, 5.998], [-3.08, 4.615, 6.029], [-1.498, 10.77, 7.039], [1.501, 4.616, 7.038], [1.534, 7.695, 7.07], [-1.533, 7.688, 7.069], [-4.614, 7.688, 7.051], [-1.543, 1.54, 7.051], [-4.592, 4.612, 7.153], [-1.565, 4.616, 7.151], [1.529, 3.087, 8.093], [4.628, 6.142, 8.095], [-1.482, 9.245, 8.129], [1.483, 6.139, 8.13], [1.575, 9.199, 8.244], [-1.575, 6.185, 8.241], [-1.549, 3.045, 8.212], [-4.609, 6.183, 8.214], [3.095, 3.162, 9.083], [3.062, 6.06, 9.087], [0.046, 2.777, 9.251], [-0.045, 0.296, 9.252], [0.009, 9.046, 9.307], [-0.01, 6.331, 9.308], [3.116, 8.941, 9.38], [-3.115, 6.458, 9.38], [3.081, 4.608, 10.31], [-4.917, 5.204, 11.461], [-1.212, 4.014, 11.466], [-1.292, 10.181, 11.546], [3.702, 6.545, 11.606], [2.485, 2.673, 11.613], [1.314, 5.193, 11.556], [0.016, 7.689, 11.661], [0.014, 1.532, 11.582], [-2.445, 6.424, 11.955], [2.473, 8.952, 11.962], [5.545, 5.823, 13.788], [0.64, 3.396, 13.792], [-1.783, 2.168, 13.848], [-4.346, 7.051, 13.849], [3.094, 4.611, 13.866], [-1.83, 8.33, 13.871], [1.858, 7.045, 13.87], [0.6, 9.555, 13.866], [-0.575, 5.823, 13.869], [-3.065, 4.61, 13.869], [3.708, 6.46, 16.027], [2.476, 2.762, 16.028], [-4.919, 5.229, 16.034], [0.012, 7.689, 16.064], [-1.214, 3.993, 16.038], [-1.217, 10.157, 16.133], [-2.451, 6.453, 16.137], [2.476, 8.926, 16.134], [1.246, 5.223, 16.136], [0.014, 1.533, 16.118], [1.863, 7.075, 18.224], [0.628, 3.378, 18.219], [5.555, 5.845, 18.218], [-1.836, 8.305, 18.228], [-3.065, 4.611, 18.226], [-1.835, 2.148, 18.219], [3.095, 4.608, 18.22], [-4.294, 7.073, 18.224], [0.629, 9.535, 18.229], [-0.605, 5.843, 18.229], [2.474, 8.922, 20.318], [1.246, 5.225, 20.304], [0.021, 1.533, 20.304], [-1.208, 10.152, 20.315], [-2.446, 6.456, 20.331], [3.711, 6.458, 20.376], [2.481, 2.762, 20.403], [-4.907, 5.232, 20.41], [0.013, 7.682, 20.409], [-1.216, 3.994, 20.408]]}, "structure_relaxed_in_r2scan": {"lattice_angstrom": [[6.157, 6.157, 0.0], [-6.157, 6.157, 0.0], [0.639, -4.328, 37.424]], "species": ["Al", "Al", "Al", "Al", "Al", "Al", "Al", "Al", "Al", "Al", "Al", "Al", "Al", "Al", "Al", "Zr", "Zr", "Zr", "Zr", "Zr", "Si", "Si", "Si", "Si", "Si", "Si", "Si", "Si", "C", "C", "C", "C", "C", "C", "C", "C", "Si", "Si", "Si", "Si", "Si", "Si", "Si", "Si", "C", "C", "C", "C", "C", "C", "C", "C", "Si", "Si", "Si", "Si", "Si", "Si", "Si", "Si", "C", "C", "C", "C", "C", "C", "C", "C", "Si", "Si", "Si", "Si", "Si", "Si", "Si", "Si", "C", "C", "C", "C", "C", "C", "C", "C", "Si", "Si", "Si", "Si", "Si", "Si", "Si", "Si", "C", "C", "C", "C", "C", "C", "C", "C", "Si", "Si", "Si", "Si", "Si", "Si", "Si", "Si", "C", "C", "C", "C", "C", "C", "C", "C", "Si", "Si", "Si", "Si", "Si", "Si", "Si", "Si", "C", "C", "C", "C", "C", "C", "C", "C", "Si", "Si", "Si", "Si", "Si", "Si", "Si", "Si", "C", "C", "C", "C", "C", "C", "C", "C", "Si", "Si", "Si", "Si", "Si", "Si", "Si", "Si", "C", "C", "C", "C", "C", "C", "C", "C", "Si", "Si", "Si", "Si", "Si", "Si", "Si", "Si", "C", "Zr", "Zr", "Al", "Zr", "Zr", "Al", "Zr", "Al", "Al", "Al", "Al", "Al", "Al", "Al", "Al", "Al", "Al", "Al", "Al", "Al", "Al", "Al", "Al", "Al", "Al", "Zr", "Zr", "Zr", "Zr", "Zr", "Al", "Al", "Al", "Al", "Al", "Al", "Al", "Al", "Al", "Al", "Zr", "Zr", "Zr", "Zr", "Zr", "Al", "Al", "Al", "Al", "Al"], "cartesian_positions_angstrom": [[-2.461, 6.477, -14.911], [-0.008, 1.55, -14.914], [2.445, 8.939, -14.912], [-1.225, 4.028, -14.9], [-4.949, 5.232, -14.899], [3.713, 6.455, -14.887], [2.429, 2.805, -14.886], [-0.01, 7.708, -14.856], [1.204, 5.226, -14.862], [-1.22, 10.186, -14.863], [-4.323, 7.086, -12.986], [-1.849, 2.173, -12.985], [-0.671, 5.921, -12.658], [0.652, 9.499, -12.661], [3.073, 4.629, -12.722], [-3.087, 4.626, -12.739], [1.924, 7.063, -12.625], [-1.941, 8.351, -12.627], [5.567, 5.873, -12.535], [0.576, 3.393, -12.537], [-4.312, 7.764, -10.452], [4.301, 7.632, -10.45], [-1.744, 4.59, -10.397], [-4.411, 4.648, -10.393], [4.318, 4.553, -10.333], [1.834, 4.688, -10.331], [1.698, 7.765, -10.21], [-1.704, 7.631, -10.216], [4.592, 6.142, -9.283], [1.56, 3.097, -9.285], [-4.587, 6.201, -9.323], [-1.574, 3.038, -9.324], [-1.536, 6.086, -9.223], [1.534, 9.311, -9.22], [1.54, 6.185, -9.19], [-1.542, 9.21, -9.195], [-0.008, 3.061, -8.242], [0.005, 0.02, -8.241], [3.084, 6.161, -8.127], [-3.087, 6.148, -8.148], [3.071, 3.077, -8.13], [-3.072, 3.091, -8.148], [-0.002, 6.137, -8.152], [-0.001, 9.258, -8.152], [-0.001, 1.541, -7.118], [-0.006, 4.588, -7.095], [0.004, 10.807, -7.096], [-0.001, 7.698, -7.079], [3.083, 7.708, -7.063], [-3.084, 7.688, -7.064], [3.078, 4.618, -7.056], [-3.079, 4.62, -7.061], [-1.527, 1.545, -5.996], [1.526, 1.535, -5.996], [4.627, 4.629, -5.989], [1.529, 4.607, -5.989], [-4.625, 4.624, -5.988], [1.535, 7.697, -5.984], [-1.536, 7.698, -5.984], [-1.534, 4.614, -5.987], [-1.536, 3.078, -4.898], [-1.536, 6.156, -4.899], [-4.622, 6.159, -4.898], [1.536, 3.072, -4.9], [1.535, 6.153, -4.902], [1.535, 9.238, -4.899], [-1.535, 9.241, -4.901], [4.621, 6.164, -4.9], [0.0, 0.0, -3.81], [0.0, 3.079, -3.81], [-3.079, 3.079, -3.81], [-3.079, 6.157, -3.81], [3.079, 3.079, -3.81], [3.079, 6.157, -3.81], [0.0, 6.157, -3.81], [0.0, 9.236, -3.81], [0.0, 1.539, -2.721], [0.0, 4.618, -2.721], [-3.079, 4.618, -2.721], [-3.079, 7.696, -2.721], [3.079, 4.618, -2.721], [3.079, 7.696, -2.721], [0.0, 7.696, -2.721], [0.0, 10.775, -2.721], [1.539, 10.775, -1.633], [1.539, 1.539, -1.633], [4.618, 7.696, -1.633], [-1.539, 4.618, -1.633], [-1.539, 7.696, -1.633], [4.618, 4.618, -1.633], [1.539, 4.618, -1.633], [1.539, 7.696, -1.633], [-4.618, 6.157, -0.544], [1.539, 3.079, -0.544], [-1.539, 3.079, -0.544], [-1.539, 6.157, -0.544], [-1.539, 9.236, -0.544], [4.618, 6.157, -0.544], [1.539, 6.157, -0.544], [1.539, 9.236, -0.544], [-3.079, 3.079, 0.544], [-3.079, 6.157, 0.544], [0.0, 0.0, 0.544], [0.0, 3.079, 0.544], [0.0, 6.157, 0.544], [0.0, 9.236, 0.544], [3.079, 3.079, 0.544], [3.079, 6.157, 0.544], [-3.079, 4.618, 1.633], [-3.079, 7.696, 1.633], [0.0, 1.539, 1.633], [0.0, 4.618, 1.633], [0.0, 7.696, 1.633], [0.0, 10.775, 1.633], [3.079, 4.618, 1.633], [3.079, 7.696, 1.633], [4.618, 7.696, 2.721], [-1.539, 4.618, 2.721], [-4.618, 4.618, 2.721], [1.539, 1.539, 2.721], [1.539, 4.618, 2.721], [1.539, 7.696, 2.721], [-1.539, 7.696, 2.721], [4.618, 4.618, 2.721], [-1.539, 3.079, 3.81], [-1.539, 6.157, 3.81], [-4.618, 6.157, 3.81], [1.539, 3.079, 3.81], [1.539, 6.157, 3.81], [1.539, 9.236, 3.81], [-1.539, 9.236, 3.81], [4.618, 6.157, 3.81], [0.009, -0.008, 4.898], [-0.01, 3.087, 4.898], [-3.08, 3.088, 4.907], [-3.077, 6.147, 4.907], [3.08, 3.082, 4.895], [3.077, 6.154, 4.894], [-0.007, 6.156, 4.9], [0.007, 9.237, 4.9], [0.0, 7.696, 5.988], [3.079, 4.618, 5.988], [3.069, 7.698, 5.975], [-3.069, 7.694, 5.975], [-0.0, 1.539, 5.969], [-0.044, 4.627, 6.001], [0.044, 10.766, 6.001], [-3.078, 4.617, 6.027], [-1.499, 10.77, 7.047], [1.5, 4.622, 7.046], [1.537, 7.701, 7.07], [-1.536, 7.691, 7.07], [-4.616, 7.698, 7.038], [-1.542, 1.537, 7.039], [-4.588, 4.613, 7.158], [-1.569, 4.623, 7.158], [1.526, 3.086, 8.09], [4.63, 6.148, 8.091], [-1.483, 9.243, 8.133], [1.486, 6.148, 8.134], [1.586, 9.197, 8.256], [-1.585, 6.195, 8.257], [-1.551, 3.041, 8.192], [-4.607, 6.195, 8.193], [3.09, 3.123, 9.094], [3.067, 6.106, 9.098], [0.031, 2.786, 9.248], [-0.031, 0.294, 9.247], [0.013, 9.016, 9.31], [-0.012, 6.369, 9.311], [3.145, 8.935, 9.4], [-3.144, 6.469, 9.4], [3.082, 4.613, 10.281], [-4.882, 5.21, 11.483], [-1.247, 4.011, 11.489], [-1.285, 10.175, 11.49], [3.69, 6.519, 11.605], [2.495, 2.703, 11.605], [1.308, 5.206, 11.49], [0.009, 7.691, 11.673], [0.013, 1.534, 11.629], [-2.431, 6.454, 11.938], [2.456, 8.923, 11.939], [5.566, 5.808, 13.797], [0.621, 3.413, 13.8], [-1.806, 2.166, 13.846], [-4.324, 7.054, 13.844], [3.093, 4.612, 13.851], [-1.822, 8.327, 13.863], [1.847, 7.051, 13.863], [0.614, 9.555, 13.856], [-0.588, 5.824, 13.858], [-3.065, 4.61, 13.864], [3.709, 6.462, 15.982], [2.476, 2.76, 15.981], [-4.914, 5.228, 16.017], [0.014, 7.69, 16.01], [-1.216, 3.992, 16.012], [-1.216, 10.156, 16.119], [-2.448, 6.452, 16.138], [2.476, 8.926, 16.138], [1.242, 5.222, 16.117], [0.015, 1.533, 16.106], [1.866, 7.068, 18.192], [0.632, 3.375, 18.188], [5.553, 5.847, 18.188], [-1.838, 8.307, 18.195], [-3.064, 4.612, 18.196], [-1.831, 2.146, 18.191], [3.091, 4.608, 18.193], [-4.294, 7.076, 18.194], [0.626, 9.535, 18.192], [-0.6, 5.842, 18.199], [2.473, 8.925, 20.252], [1.242, 5.221, 20.265], [0.019, 1.536, 20.261], [-1.212, 10.146, 20.255], [-2.449, 6.457, 20.281], [3.708, 6.458, 20.385], [2.481, 2.762, 20.399], [-4.913, 5.23, 20.371], [0.017, 7.684, 20.384], [-1.22, 3.995, 20.395]]}}], "notes_on_the_results": {"notes": ["the search could add or remove atoms at the chemical potentials given, as if from a reservoir, and the interface energy includes what that gained; had the two crystals been their only source, with pure elements left over, the same cells would give 2.93 J/m², or less if those elements reacted in turn"]}, "run_times": ["structure search with the learned potential PET-MAD (223 atoms): 1,272 s on 16 vCPUs (AMD EPYC).", "r²SCAN relaxation in our DFT code (223 atoms): 206 s on 16 vCPUs (AMD EPYC).", "r²SCAN single point in our DFT code (223 atoms): 587 s on 16 vCPUs (AMD EPYC)."]}